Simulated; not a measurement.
{"property": "how strain changes a hop's barrier", "host": "orthorhombic NiSi", "formula": "NiSi", "defect": "Co on a site of Ni paired with a vacancy of Ni", "symbol": "Co_Ni–v_Ni", "method": "Plane-wave PAW DFT, in a supercell of 96 sites with 4×4×4 k-points, Methfessel–Paxton smearing of 0.2 eV and the defect's own symmetry, at 0 K and without vibrations, dispersion or spin–orbit coupling. The starts are the lowest form and the highest saddle of the lowest path for long-range travel that a search with elastic bands had found in r²SCAN, without strain and with an older build. That path keeps the vacancy within 4.3 Å of the guest. PBEsol relaxed the atoms to 0.005 eV/Å without strain, and to 0.01 at each strain of the series. The saddle, to twice those forces, came from a minimum-mode search on 2×2×2 k-points that tested its curvature and order once but not its ends, and was mostly followed by relaxations across that mode and our own Newton steps along it. r²SCAN and RPBE each moved the atoms again, without strain. Each method has its own lattice and elastic constants, and its cutoff's middle is 390 eV in PBEsol, 570 eV in r²SCAN and 390 eV in RPBE. Each relaxed cell was searched for lower electronic states of that symmetry. A strained one starts from the unstrained structure and magnetic order, so another form may come lower under strain. Dipoles come from the stress less the perfect supercell's, averaged over the defect's own symmetry.", "known_error": "This kind missed its check against measurements. The main methods missed five measured migration volumes, all small and four of them in metals, by 93% of their mean size on average, and one in its sign. PBEsol came within 15% on average of ten activation volumes of diffusion in Cu, Ag, Au and Al, but those are mostly the vacancy's formation. Five interstitials' anisotropies at rest in bcc metals came within 4% on average, though four were measured only as one range. No compound or saddle's anisotropy was checked. The k-mesh suits the barrier and the migration volume, in which its error mostly cancels, but is coarse for each state's own relaxation volume and dipole. ", "definitions": "Strain and stress are positive in tension. The conventional cell's a lies along x and its b in the plane of x and y, and tensors are listed as xx, yy, zz, yz, xz and xy. The elastic dipole is minus the formation energy's slope in the strain, with the atoms' chemical potentials fixed. The relaxation volume is that energy's slope in the pressure, where 1 Å³ is 6.24 meV/GPa. It's the crystal's change of volume at a fixed number of sites. An atom's listed neighbours are only its nearest, and may leave out bonds that are over about a tenth longer. So these volumes and the series leave out the new site that a vacancy's atom may take elsewhere, which its formation volume and enthalpy would include. The barrier is the saddle's energy over the lowest form's, which needn't lie beside it, and leaves out the defect's formation. The migration dipole is the saddle's less the mean over the lowest form's orientations, and a positive migration volume means that pressure raises the barrier. Under biaxial strain the crystal is a film on the named plane with a free face, and under uniaxial stress a bar along the named direction with free sides, both by linear elasticity.", "notes": ["In this host the slopes under biaxial strain or uniaxial stress depend on the k-mesh, and are rough. In four repeats on a finer k-mesh in this host, a slope under biaxial strain or uniaxial stress moved by 12 to 43% of its record's largest.", "Another form lay within 0.15 eV of the lowest, and could fall below it under strain.", "The series changes the barrier by more than the margin at which the search met another saddle on this path. No such rival was strained, so at the larger strains this needn't be the barrier to travel.", "Without strain, one such path runs only along one line, or any equivalent one, and the search found none as low that spreads further."], "host_crystal": {"space_group": "Pnma", "a_b_c_Å": {"PBEsol": [5.099, 3.359, 5.511], "r²SCAN": [5.111, 3.345, 5.568], "RPBE": [5.213, 3.378, 5.667]}, "volume_per_atom_Å3": {"PBEsol": 11.8, "r²SCAN": 11.9, "RPBE": 12.48}, "bulk_modulus_GPa": {"PBEsol": 182, "r²SCAN": 179, "RPBE": 156}, "elastic_constants_in_PBEsol_GPa": {"C11": 294, "C12": 178, "C13": 100, "C22": 244, "C23": 165, "C33": 246, "C44": 119, "C55": 142, "C66": 141}}, "lowest_form": {"structure_in_PBEsol": {"point_group_within_0.04_Å": "m", "in_words": "One Co has 6 Si at 2.24 to 2.29 Å, and lies on a site of Ni, which in the perfect crystal has 6 neighbours at a mean 2.33 Å. A site of Ni, which in the perfect crystal has 6 neighbours at a mean 2.33 Å, is empty, with 6 Si at 2.07 to 2.30 Å from its middle.", "nearest_atoms_Å": ["Co -1.29 0.00 -0.33", "Si -0.27 0.00 1.71", "Si 0.32 1.52 -0.82", "Si 0.32 -1.52 -0.82", "Si -2.94 0.00 -1.85", "Si -2.20 -1.66 0.89", "Si -2.20 1.66 0.89", "Si 2.16 0.00 -1.75", "Si 2.84 1.64 0.85", "Si 2.84 -1.64 0.85"]}, "Bader_charges_and_volumes_in_PBEsol": "Co -0.86 e and 12.7 Å³; the perfect host's Ni -0.57 e and 12.2 Å³; the perfect host's Si +0.57 e and 11.4 Å³", "elastic_dipole_eV": {"PBEsol": [-6.2, -8.3, -4.9, 0.0, -0.4, 0.0], "r²SCAN": [-6.1, -8.1, -4.1, 0.0, -0.4, 0.0], "RPBE": [-5.7, -8.2, -4.2, 0.0, -0.5, 0.0]}, "relaxation_volume_Å3": {"PBEsol": -5.2, "r²SCAN": -5.0, "RPBE": -5.7}}, "saddle": {"structure_in_PBEsol": {"point_group_within_0.04_Å": "1", "in_words": "One Co lies between the sites, with 3 Si at 2.11 to 2.22 Å. A site of Ni, which in the perfect crystal has 6 neighbours at a mean 2.33 Å, is empty, with 1 Si at 1.97 Å, 4 Si at 2.17 to 2.27 Å and 1 Si at 2.70 Å from its middle. A site of Ni, which in the perfect crystal has 6 neighbours at a mean 2.33 Å, is empty, with 5 Si at 2.12 to 2.39 Å and 1 Si at 2.62 Å from its middle. The host's other largest moves are Si by 0.41 Å and Si by 0.35 Å.", "nearest_atoms_Å": ["Co 0.28 -0.08 -0.14", "Si -1.01 0.63 2.12", "Si 1.79 1.08 0.75", "Si 0.72 2.39 -2.12", "Si 1.34 -2.33 0.58", "Si -1.06 -2.35 2.34", "Si -1.81 -0.77 -0.32", "Si 0.78 -0.75 -2.20", "Si -1.73 2.45 -0.44", "Si 0.76 -0.84 3.22", "Si -1.08 0.90 -3.06"]}, "change_in_the_cell's_moment_μB": {"PBEsol": 0.0, "r²SCAN": 1.1, "RPBE": 0.0}, "guest's_moment_μB": {"PBEsol": 0.0, "r²SCAN": 1.1, "RPBE": 0.0}, "Bader_charges_and_volumes_in_PBEsol": "Co -0.49 e and 13.2 Å³", "elastic_dipole_eV": {"PBEsol": [1.0, -5.9, -7.8, 0.3, 3.1, 4.7], "r²SCAN": [2.1, -2.5, -5.1, 0.1, 1.9, 5.0], "RPBE": [0.6, -5.5, -5.3, 0.3, 2.7, 4.1]}, "relaxation_volume_Å3": {"PBEsol": -3.8, "r²SCAN": -1.9, "RPBE": -3.5}}, "hop": {"largest_moves_between_its_ends": "Co by (-0.1, 1.8, -2.2) Å", "barrier_eV": {"PBEsol": 2.57, "r²SCAN": 2.7, "RPBE": 2.4}, "migration_dipole_eV": {"PBEsol": [7.2, 2.4, -2.9, 0.3, 3.1, 4.7], "r²SCAN": [8.2, 5.6, -1.0, 0.1, 1.9, 5.0], "RPBE": [6.3, 2.7, -1.2, 0.3, 2.7, 4.1]}, "migration_volume_Å3": {"PBEsol": 1.3, "r²SCAN": 3.1, "RPBE": 2.2}, "slopes_of_the_barrier": {"meV_per_%_of_biaxial_strain": {"(0 0 1)": {"PBEsol": -128, "r²SCAN": -148, "RPBE": -102}}, "meV_per_%_of_strain_under_uniaxial_stress": {"[1 0 0]": {"PBEsol": -48, "r²SCAN": -37, "RPBE": -38}}}, "classical_rates_with_an_assumed_prefactor_of_1e13_per_s": {"at_400_°C": {"log10_of_hops_per_s": {"PBEsol": -6.3, "r²SCAN": -7.2, "RPBE": -4.9}, "factor_at_1_GPa_of_pressure": {"PBEsol": 0.86, "r²SCAN": 0.71, "RPBE": 0.79}, "range_of_the_methods_in_decades": 2.3}}}, "agreement_of_the_methods": "Each of the defect's volumes and slopes has 3 methods. Of the 5 that aren't close to zero, they agree on every sign, and their range is a median 31% of the largest size.", "series_in_PBEsol": {"hydrostatic_pressure": {"volume_change_%": [-1.5, 0.0, 1.5], "pressure_GPa": [2.82, 0.0, -2.63], "lowest_form": {"mean_distance_from_Co_to_its_6_nearest_Si_Å": [2.251, 2.262, 2.272], "mean_distance_from_an_empty_site_of_Ni_to_its_neighbours_Å": [2.194, 2.211, 2.228]}, "saddle": {"mean_distance_from_Co_to_its_3_nearest_Si_Å": [2.174, 2.18, 2.184], "mean_distance_from_an_empty_site_of_Ni_to_its_neighbours_Å": [2.277, 2.291, 2.306]}, "barrier_eV": [2.595, 2.574, 2.549]}, "biaxial_strain_on_(0 0 1)": {"strain_%": [-2.0, -1.0, 0.0, 1.0, 2.0], "stress_GPa": [-6.68, -3.2, 0.0, 2.91, 5.59], "volume_change_per_unit_strain": 0.92, "lowest_form": {"mean_distance_from_Co_to_its_6_nearest_Si_Å": [2.248, 2.255, 2.262, 2.268, 2.276], "mean_distance_from_an_empty_site_of_Ni_to_its_neighbours_Å": [2.176, 2.194, 2.211, 2.227, 2.242]}, "saddle": {"mean_distance_from_Co_to_its_3_nearest_Si_Å": [2.156, 2.168, 2.18, 2.191, 2.201], "mean_distance_from_an_empty_site_of_Ni_to_its_neighbours_Å": [2.267, 2.279, 2.291, 2.303, 2.316]}, "barrier_eV": [2.766, 2.686, 2.574, 2.437, 2.291]}, "uniaxial_stress_along_[1 0 0]": {"strain_%": [-1.0, 0.0, 1.0], "stress_GPa": [-1.74, 0.0, 1.46], "volume_change_per_unit_strain": 0.32, "lowest_form": {"mean_distance_from_Co_to_its_6_nearest_Si_Å": [2.26, 2.262, 2.264], "mean_distance_from_an_empty_site_of_Ni_to_its_neighbours_Å": [2.209, 2.211, 2.213]}, "saddle": {"mean_distance_from_Co_to_its_3_nearest_Si_Å": [2.174, 2.18, 2.185], "mean_distance_from_an_empty_site_of_Ni_to_its_neighbours_Å": [2.292, 2.291, 2.29]}, "barrier_eV": [2.622, 2.574, 2.524]}}, "run_times": ["PBEsol relaxation and search for lower states of the perfect supercell, in the DFT code (96 atoms): 40 s on 32 vCPUs (AMD EPYC).", "PBEsol relaxation and search for lower states, in the DFT code (95 atoms): 143 s on 32 vCPUs (AMD EPYC).", "PBEsol relaxations and searches for lower states under strain of the perfect supercell, in the DFT code, 3 runs (96 atoms): 86 to 167 s each on 32 vCPUs (AMD EPYC).", "PBEsol relaxations and searches for lower states under strain, in the DFT code, 3 runs (95 atoms): 454 to 854 s each on 32 vCPUs (AMD EPYC).", "PBEsol saddle search, in the DFT code (95 atoms): 267 s on 32 vCPUs (AMD EPYC).", "PBEsol saddle search and search for lower states, in the DFT code (95 atoms): 368 s on 32 vCPUs (AMD EPYC).", "PBEsol saddle searches and searches for lower states under strain, in the DFT code, 3 runs (95 atoms): 784 to 977 s each on 32 vCPUs (AMD EPYC, Intel Xeon).", "r²SCAN relaxation and search for lower states of the perfect supercell, in the DFT code (96 atoms): 93 s on 32 vCPUs (AMD EPYC).", "r²SCAN relaxation and search for lower states, in the DFT code (95 atoms): 781 s on 32 vCPUs (Intel Xeon).", "r²SCAN saddle search and search for lower states, in the DFT code (95 atoms): 2,471 s on 32 vCPUs (Intel Xeon).", "RPBE relaxation and search for lower states of the perfect supercell, in the DFT code (96 atoms): 44 s on 32 vCPUs (AMD EPYC).", "RPBE relaxation and search for lower states, in the DFT code (95 atoms): 157 s on 32 vCPUs (AMD EPYC).", "RPBE saddle search and search for lower states, in the DFT code (95 atoms): 346 s on 32 vCPUs (AMD EPYC)."]}